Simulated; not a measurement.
{"formula": "Ti3MoIr2", "space_group": "P4/mmm", "property": "orbital make-up of the electronic states", "method": {"name": "r²SCAN, with Löwdin's projections of the states", "program": "our DFT code", "known_error": "In our tests on 61 crystals, our DFT code and VASP agreed within 0.05 eV on a centre and 1 point on a share nine times in ten, but another choice of orbitals often changes a share by 10 to 60% of itself, and typically moves a centre by 0.1 eV, or by 0.3 for an early metal's d and 0.7 for a metal's p."}, "notes": ["Our DFT code projects the states on free atoms' orbitals, made orthogonal by Löwdin's method, and our own script averages over energy, so counts and shares are approximate.", "A shell's centre is the mean energy of the middle 80% of its filled states, over all its element's atoms, and its marks are the means around their 10% and 90% points. Its count includes its share of the bonds, so a formally empty shell has one too.", "Energies are from the Fermi level, and states are counted down to −12 eV, or −17 for Ti 3d and Mo 4d. A shell may have gaps between its marks, so its centre is a mean and needn't be a level. Weight in a distant band can pull a mark far out, and the centre too.", "Densities of states are of both spins, and are converged to about 5%, except beside narrow peaks and in dips. Those at the Fermi level are averaged over about 0.1 eV, so beside a steep edge they take in its tail.", "The rest of the states lies in shells that aren't named, such as most elements' outer s, or in no orbital, as between the atoms. Most metals' empty p shells aren't projected on, so their neighbours' counts and shares take in part of that weight.", "These states are calculated without spin–orbit coupling, which would split Ir 5d."], "values": {"filled_shells": {"Ti 3d": {"electrons_per_atom": 2.8, "centre_eV": -2.55, "lower_mark_eV": -5.1, "upper_mark_eV": -0.6}, "Mo 4d": {"electrons_per_atom": 5.5, "centre_eV": -1.94, "lower_mark_eV": -3.7, "upper_mark_eV": -0.6}, "Ir 5d": {"electrons_per_atom": 8.0, "centre_eV": -3.83, "lower_mark_eV": -5.4, "upper_mark_eV": -2.1}}, "states_at_the_fermi_level_per_eV_per_atom": 0.65, "mean_states_per_eV_per_atom_in_ranges_from_the_fermi_level": {"−1.5 to 0 eV": 0.72, "−0.3 to 0 eV": 0.56, "0 to 0.3 eV": 0.66, "0 to 1.5 eV": 1.21}, "shares_at_the_fermi_level_percent": {"Ti 3d": 41, "Ir 5d": 29, "Mo 4d": 21, "the rest": 9}, "states_at_the_fermi_level_per_eV_per_atom_of_its_element": {"Ti 3d": 0.53, "Mo 4d": 0.82, "Ir 5d": 0.56}}, "structure": {"cell": {"a": 3.116, "c": 9.319}, "sites": [["Ti", "1a", 0, 0, 0], ["Ti", "2g", 0, 0, 0.3381], ["Mo", "1d", 0.5, 0.5, 0.5], ["Ir", "2h", 0.5, 0.5, 0.1617]], "relaxed_in": "r²SCAN", "starting_structure": "a calculated one from the Alexandria database"}, "ground_state": {"method": "r²SCAN", "program": "our DFT code", "energy_above_hull_meV_per_atom": 80, "magnetic_order": "none"}, "notes_on_the_results": {"notes": ["Within 1.5 eV of the Fermi level the density of states, per eV and atom and averaged over about 0.1 eV, is highest (1.72) at +1.35 eV. Within 1.5 eV of the Fermi level it is lowest (0.55) at −0.15 eV.", "The remaining notes are on the crystal's structure and ground state.", "The crystal lies 80 meV per atom above another structure of this formula, one from Alexandria in space group Cmmm."]}, "run_times": {"this_property": ["Our DFT code, r²SCAN single point with density of states (6 atoms, 484 k-points, 3,087-point k-mesh for the density of states): 41 s on 4 vCPUs (Intel Xeon)."]}}